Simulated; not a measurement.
{"formula": "Sr2Ti4O9F2", "space_group": "C2/m", "property": "large polarons", "method": {"name": "r²SCAN, by Fröhlich's model and Feynman's solution of it, from the band masses, the Born charges and the vibrations at Γ", "program": "dft", "known_error": "In our tests on six simple semiconductors and halides, the electrons' coupling lay within 20% of the value that follows from measurements in five (listed by Devreese, arXiv:cond-mat/0004497) and was half of it in CuCl (whose measured phonon we took from memory), and holes, edges of d or f bands and compounds of Pb, Bi or Po weren't tested."}, "notes": ["Masses are in electron masses, at the polar phonons' energy from each band edge, and α is the Fröhlich coupling. The model leaves out short-range forces, which can trap a carrier whatever its α.", "Here k is in the reciprocal vectors of the cell that is given.", "The remaining notes are on the crystal's structure and ground state.", "In a wide-gap oxide of Ti, V, Nb, Ta, Mo or W, the gap in r²SCAN is typically 0 to 15% below the measured edge of absorption, by our tests."], "values": {"electron_frohlich_coupling": 4.5, "electron_polaron_binding_meV": 368, "electron_polaron_mass_m_e": null, "hole_frohlich_coupling": 4.95, "hole_polaron_binding_meV": 418, "hole_polaron_mass_m_e": null, "mean_longitudinal_polar_phonon_meV": 78}, "structure": {"cell": {"a": 14.772, "b": 3.815, "c": 10.285, "beta": 133.86}, "sites": [["Sr", "4i", 0.4175, 0, 0.1476], ["Ti", "4i", 0.1168, 0, 0.544], ["Ti", "4i", 0.1624, 0, 0.2296], ["O", "2a", 0, 0, 0], ["O", "4i", 0.0639, 0, 0.6643], ["O", "4i", 0.1117, 0, 0.3421], ["O", "4i", 0.3042, 0, 0.7608], ["O", "4i", 0.3529, 0, 0.4364], ["F", "4i", 0.2084, 0, 0.0576]], "relaxed_in": "r²SCAN", "starting_structure": "a guess, made by putting other elements into another crystal's structure, and relaxing or resizing it with learned potentials"}, "ground_state": {"method": "r²SCAN", "program": "dft", "energy_above_hull_meV_per_atom": 2, "magnetic_order": "none"}, "notes_on_the_results": {"notes": ["ε∞ is 4.58 and ε₀ is 33.1, and 1/ε∞ − 1/ε₀, as a mean over directions, is 0.188. The longitudinal polar modes that screen most lie between 41 and 113 meV.", "Electrons, at the zone-boundary point k = (1, 0, −0.5): the conductivity mass is 2.7, and α uses ⟨√m⟩² = 3.0. Summed over the polar modes, α is 4.50, and with a mean phonon of 77 meV the length √(ħ/2mω) is 4.1 Å. The polaron is bound by 368 meV, and its mass is 11. With the band's anisotropy, the coupling adds to the polaron's mass, to first order, as α = 5.70 would in a round band. By direction and band, the masses run from about 1.1 to 7.5 or more, so one mass stands for them only roughly. The polaron's mass counts as no value, since at so strong a coupling it rises steeply with any error in α, and the carrier may trap itself.", "Holes, at a point near k = (0, 0.4, 0.5): the conductivity mass is 4.5, and α uses ⟨√m⟩² = 3.8. Summed over the polar modes, α is 4.95, and with a mean phonon of 78 meV the length √(ħ/2mω) is 3.6 Å. The polaron is bound by 418 meV, and its mass is 20. With the band's anisotropy, the coupling adds to the polaron's mass, to first order, as α = 5.68 would in a round band. By direction and band, the masses run from about 2.1 to 7.9 or more, so one mass stands for them only roughly. The polaron's mass counts as no value, since at so strong a coupling it rises steeply with any error in α, and the carrier may trap itself. Many carriers would lie further from the edge than the band was followed, so the conductivity mass and the polaron's mass are rough.", "Each band within 0.12 eV of an edge is calculated out to 0.4 Å⁻¹ from it, and interpolated smoothly between the calculated directions. The conductivity mass is from the carriers' mean squared speed in those bands, by Boltzmann's weights. Their kT is set to two fifths of the phonons' energy, so that a parabolic band's current would be carried at that energy.", "For the coupling and the range of masses, a band is taken as a parabola in each direction, which understates α and the polaron's mass where it flattens further out. Where it doesn't reach the phonons' energy, the parabola is fitted where it comes nearest to that, and is rough. In the coupling, a split-off band counts by its Boltzmann factor at 300 K, or is left out if it's over 0.04 eV away and flat in some direction. A polaron's mass is the conductivity mass times the factor that Feynman's whole solution gives for the ellipsoid that best fits its band."]}, "run_times": {"this_property": ["r²SCAN DFPT Γ-point phonons, permittivity and Born charges with their ground state (17 atoms, 48 k-points, further k-points of its own for the field's response): 34 s on 16 vCPUs (AMD EPYC).", "r²SCAN single point with band energies, 2 runs (17 atoms, 48 k-points): 11 s (bands at 196 k-points) and 12 s (bands at 105 k-points) on 16 vCPUs (AMD EPYC).", "Together these used 15 vCPU-minutes."]}}